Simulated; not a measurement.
{"formula": "SrGa4Sn4", "space_group": "P4_2/nmc", "property": "electric field gradients and quadrupole couplings", "method": {"name": "r²SCAN", "program": "dft", "known_error": "In our tests on 74 crystals, 83 quadrupole couplings of various elements lay typically 10% from the measured ones, and within 25% four times in five, though small ones can be far off."}, "notes": ["The gradients are for atoms at rest. Vzz is the tensor's principal value of largest size. A coupling is the size of eQVzz/h, for the isotope's tabulated quadrupole moment Q (Stone, IAEA, INDC(NDS)-0833, 2021).", "Spin–orbit coupling is left out, which can move the gradients at and beside Sn. In our tests it moved some heavy elements' by next to nothing, and Bi's in Bi₂Se₃ by over half.", "The remaining notes are on the crystal's structure and ground state.", "r²SCAN puts grey tin, the reference for Sn, about 0.1 eV per atom too far below white tin, the metal (against the real difference in Mehl et al., arXiv:2010.07168). So a metal's formation energy can be about 0.1 eV too high for each Sn atom, as our fit to measured intermetallics also finds, with a wide scatter. That changes its energy above the hull only where elemental Sn is a competing phase."], "caution": "Some of these results are doubtful; see the notes after them.", "values": {"sites": {"Sr": {"Vzz_1e21_V_per_m2": 2.45, "asymmetry": 0.0, "isotope": "87Sr", "quadrupole_coupling_size_MHz": 18.1, "highest_NQR_line_MHz": 3.01}, "Ga": {"Vzz_1e21_V_per_m2": 3.2, "asymmetry": 0.84, "Vzz_axis": "at 85° to its shortest bond (to Ga)", "isotope": "69Ga", "quadrupole_coupling_size_MHz": 13.2, "highest_NQR_line_MHz": 7.34}, "Sn": {"Vzz_1e21_V_per_m2": -6.84, "asymmetry": 0.5}}}, "structure": {"origin_choice": 2, "cell": {"a": 6.206, "c": 11.614}, "sites": [["Sr", "2a", 0.75, 0.25, 0.75], ["Ga", "8g", 0.25, 0.0398, 0.7015], ["Sn", "8g", 0.25, -0.0045, 0.9524]], "relaxed_in": "r²SCAN", "starting_structure": "a calculated one from the Alexandria database"}, "ground_state": {"method": "r²SCAN", "program": "dft", "energy_above_hull_meV_per_atom": 166, "magnetic_order": "none"}, "notes_on_the_results": {"notes": ["By Löwdin's projections, Ga's p orbital along the axis of Vzz holds 0.62 electrons, and the two across it 0.70 each on average. These counts move charge from anions to cations, so they compare only between sites with like neighbours, and to about 0.03 electron. In our tests an imbalance of under 0.2 electron followed the gradient poorly.", "At Sr and Sn, a coarser mesh of k-points may change the gradient by up to a quarter, or by 0.04 × 10²¹ V/m² where it is small.", "Where the asymmetry is near 1, Vzz's sign and axis say little."]}, "run_times": {"this_property": ["r²SCAN single point with electric field gradients, 2 runs (18 atoms): 12 s (192 k-points) and 28 s (400 k-points) on 16 vCPUs.", "r²SCAN single point (18 atoms, 192 k-points): 23 s on 16 vCPUs (Intel Xeon).", "Together these used 17 vCPU-minutes."]}}